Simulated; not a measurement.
{"formula": "Cr3Se4", "space_group": "C2/m", "property": "relaxed structure and formation energy", "method": {"name": "r²SCAN", "program": "dft", "known_error": "On magnetic metals in our tests, it missed measured formation enthalpies by 0.08 eV per atom and volumes by 2% on average. Its competing phases and elements may have used any of our builds. Put on one zero, their energies agreed within 0.13 meV per atom in nine of ten, but about one magnetic run in fifty ended in another state."}, "notes": ["A learned potential took the relaxation's first steps, and DFT finished it. No distortion of lower symmetry was looked for, except any that an order of spins or orbitals brings, so the crystal may be unstable against one.", "The hull is built from a list of measured and predicted phases of these elements, in the same method. Most of those were relaxed by a learned potential and then loosely by DFT, which in a few left the potential's cell as it was.", "In our tests the cohesive energies of 22 transition metals missed by 0.4 eV per atom on average, and a compound carries its elements' errors in proportion.", "The states at the Fermi level are averaged over about 0.1 eV.", "A label such as Cr1 counts that element's sites, in the structure's order.", "The formation energy is relative to antiferromagnetic bcc Cr and trigonal Se.", "Without a U, r²SCAN can turn an insulating sulfide or selenide with moments into a metal, as r²SCAN did GaV₄S₈ in our tests, though most such metals had no gap in HSE06 either.", "r²SCAN can give a metal moments that are too large, or that the real one lacks, and can choose the wrong order.", "r²SCAN's large moments on Cr made several metals' volumes over 5% too large in our tests."], "caution": "Some of these results are doubtful; see the notes after them.", "values": {"formation_energy_eV_per_atom": -0.827, "energy_above_hull_meV_per_atom": 0, "cohesive_energy_eV_per_atom": 3.77, "band_gap_eV": 0.0, "states_at_fermi_level_per_eV_per_atom": 0.27, "unenhanced_sommerfeld_coefficient_mJ_per_K2_per_mol_of_atoms": 0.63, "density_g_per_cm3": 5.59, "volume_Å3_per_atom": 20.01, "magnetic_order": "ferromagnetic", "kind_of_order_is_decided_in_this_method": true, "net_moment_μB_per_formula_unit": 10.0, "dimensions_of_bonding": 3, "is_polar": false, "nearest_neighbours_Å": {"Cr–Se": 2.5}, "neighbours": {"Cr1": "6 Se (2 at 2.60 and 4 at 2.62 Å) [CrSe₆ octahedron]", "Cr2": "6 Se at 2.50 to 2.65 Å [CrSe₆ octahedron, angles 84 to 96°]", "Se1": "4 Cr (2 at 2.50, 1 at 2.54 and 1 at 2.60 Å)", "Se2": "5 Cr (1 at 2.60, 2 at 2.62 and 2 at 2.65 Å)"}, "shortest_distances_of_other_pairs_Å": {"Cr–Cr": 3.12}, "lowest_mixture_of_other_formulas": [{"formula": "Cr5Se6", "space_group": "P-31c", "share_of_atoms": 0.524, "formation_energy_eV_per_atom": -0.785, "structure_is_by_analogy": true}, {"formula": "Cr2Se3", "space_group": "R-3", "share_of_atoms": 0.476, "formation_energy_eV_per_atom": -0.834, "structure_is_from": "the Materials Project"}], "energy_above_that_mixture_meV_per_atom": -18}, "measured": ["The measured magnetic order is antiferromagnetic, with ferromagnetic layers that mainly alternate in direction, at 4.2 K (Bertaut et al., Journal de Physique, 1964).", "The measured Néel temperature is 82 K (quoted by Tajima et al., arXiv:2403.17408, 2024).", "A real order can be non-collinear, or repeat over a longer distance than any of the few arrangements that are calculated.", "Measured: density 5.818 g/cm³ (monoclinic, NiAs-related, X-ray density, X-ray diffraction)."], "structure": {"cell": {"a": 13.379, "b": 3.669, "c": 6.414, "beta": 117.13}, "sites": [["Cr", "2a", 0, 0, 0], ["Cr", "4i", 0.2615, 0, 0.2797], ["Se", "4i", 0.1243, 0, 0.4516], ["Se", "4i", 0.3657, 0, 0.022]], "relaxed_in": "r²SCAN", "before_relaxation": {"source": "a calculated one from the Materials Project", "space_group": "C2/m", "cell": {"a": 13.366, "b": 3.669, "c": 6.417, "beta": 117.1}, "sites": [["Cr", "2a", 0, 0, 0], ["Cr", "4i", 0.2618, 0, 0.2804], ["Se", "4i", 0.124, 0, 0.4514], ["Se", "4i", 0.3654, 0, 0.0214]]}}, "notes_on_the_results": {"notes": ["Through its 6 Se, Cr1 shares faces with 2 Cr, edges with 2 Cr, and corners with 12 Cr (Cr–Se–Cr 128 to 132°). Through its 6 Se, Cr2 shares a face with 1 Cr, edges with 6 Cr, and corners with 6 Cr (Cr–Se–Cr 128 to 132°).", "Another structure of this formula, one from our own calculations in space group R-3, lies 114 meV per atom above the crystal.", "Not all of this formula's structures in our list were calculated, and another may lie nearer to the crystal in energy than the one that is 114 meV per atom higher.", "The relaxed crystal is itself among the listed phases, one from the Materials Project, and the Materials Project or the COD lists a sample in its space group.", "It has no gap, as the valence and conduction bands overlap, by at least 0.66 eV."]}, "run_times": {"relaxation_and_ground_state": ["r²SCAN single point (7 atoms, 64 k-points, spin-polarised): 11 s on 4 vCPUs (Intel Xeon).", "r²SCAN single point, 21 runs (spin-polarised): from 8 s (7 atoms, 400 k-points, light settings) to 29 s (7 atoms, 768 k-points) on 16 vCPUs (AMD EPYC), summing to 4.8 min.", "r²SCAN relaxation, 3 runs (spin-polarised): from 17 s (7 atoms, 288 k-points, 5 steps) to 25 s (14 atoms, 150 k-points, 6 steps) on 16 vCPUs (AMD EPYC), summing to 59 s.", "r²SCAN single point with band energies, 4 runs (7 atoms, 768 k-points, spin-polarised): from 17 s (bands at 5 k-points) to 29 s (bands at 414 k-points) on 16 vCPUs (AMD EPYC), summing to 87 s.", "Together these used 1.9 vCPU-hours."]}}